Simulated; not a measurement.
{"formula": "RbAg2PS4", "space_group": "I-42m", "property": "spin–orbit splittings at the band edges", "method": {"name": "r²SCAN with spin–orbit coupling", "program": "dft", "known_error": "In our tests on 11 semiconductors with no atom heavier than tellurium, r²SCAN's split-off energies were typically 5% under the measured ones (in Carrier and Wei, arXiv:cond-mat/0403409), while its gaps are usually too narrow, and its spin splittings have had only one test against measurement (Sakano et al., arXiv:1205.3005)."}, "notes": ["The bands, and so the gap, were made self-consistent with spin–orbit coupling, with no atom moved.", "Coordinates of k are in the reciprocal axes of the conventional cell.", "The remaining notes are on the crystal's structure and ground state.", "r²SCAN puts Cu's and Ag's filled d levels too high, so such a compound's gap is typically 0.6 to 1.1 eV too narrow, and can close."], "structure": {"cell": {"a": 6.675, "c": 8.385}, "sites": [["Rb", "2a", 0, 0, 0], ["Ag", "4d", 0, 0.5, 0.25], ["P", "2b", 0, 0, 0.5], ["S", "8i", 0.1794, 0.1794, 0.361]], "relaxed_in": "r²SCAN", "starting_structure": "a calculated one, made by putting other elements into a structure from the Materials Project or the Crystallography Open Database and relaxing it with the learned potential PET-OMat"}, "values": {"r²SCAN_gap_without_the_coupling_eV": 1.61, "r²SCAN_gap_with_the_coupling_eV": 1.61, "valence_top_at": "zone-boundary point k = (0, 0, 1)", "conduction_bottom_at": "Γ", "valence_spin_splitting_meV": 0, "valence_spin_splitting_coefficient_α_eV_Å": "under 0.05", "conduction_spin_splitting_meV": 0, "conduction_spin_splitting_coefficient_α_eV_Å": "under 0.05"}, "ground_state": {"method": "r²SCAN", "program": "dft", "energy_above_hull_meV_per_atom": 0, "magnetic_order": "none"}, "notes_on_the_results": {"notes": ["Without the coupling, neither edge is a threefold level that lies clear of the other bands, so no split-off energy is given.", "Spins at the valence edge: the band's two branches lie within 1 meV of each other. Near the zone-boundary point k = (0, 0, 1) they have no splitting that is linear in k, or one with a coefficient under 0.05 eV Å. The fit gives about 0.037, which is too small to be resolved here.", "Spins at the conduction edge: the band's two branches lie within 1 meV of each other. Near Γ they have no splitting that is linear in k, or one with a coefficient under 0.05 eV Å. The fit gives about 0.027, which is too small to be resolved here."]}, "run_times": {"this_property": ["r²SCAN+SOC single point with band energies (8 atoms, 75 k-points, with a search for the band edges over many further k-points): 28 s on 16 vCPUs (Intel Xeon)."]}}